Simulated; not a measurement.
{"formula": "Ba3SiO", "space_group": "Pnma", "property": "electric field gradients and quadrupole couplings", "method": {"name": "r²SCAN+rVV10", "program": "our DFT code", "known_error": "In our tests on 74 crystals, 83 quadrupole couplings of various elements lay typically 10% from the measured ones, and within 25% four times in five, though small ones can be far off."}, "notes": ["The gradients are for atoms at rest. Vzz is the tensor's principal value of largest size. A coupling is the size of eQVzz/h, for the isotope's tabulated quadrupole moment Q (Stone, IAEA, INDC(NDS)-0833, 2021). A site's number counts its element's sites in the structure's order."], "caution": "Some of these results are doubtful; see the notes after them.", "structure": {"cell": {"a": 7.575, "b": 10.687, "c": 7.505}, "sites": [["Ba", "4c", 0.0147, 0.25, 0.0728], ["Ba", "8d", 0.2161, 0.0379, 0.7154], ["Si", "4c", 0.4698, 0.25, 0.9905], ["O", "4a", 0, 0, 0]], "relaxed_in": "r²SCAN+rVV10", "starting_structure": "a calculated one from the Materials Project"}, "values": {"sites": {"Ba1": {"Vzz_1e21_V_per_m2": -11.7, "asymmetry": 0.4, "isotope": "137Ba", "quadrupole_coupling_size_MHz": 66.8, "highest_NQR_line_MHz": 34.3}, "Ba2": {"Vzz_1e21_V_per_m2": -12.1, "asymmetry": 0.47, "isotope": "137Ba", "quadrupole_coupling_size_MHz": 69.3, "highest_NQR_line_MHz": 35.9}, "Si": {"Vzz_1e21_V_per_m2": 0.98, "asymmetry": 0.96}, "O": {"Vzz_1e21_V_per_m2": -0.196, "asymmetry": 0.99, "isotope": "17O", "quadrupole_coupling_size_MHz": 0.121, "highest_NQR_line_MHz": 0.032}}}, "ground_state": {"method": "r²SCAN+rVV10", "program": "our DFT code", "energy_above_hull_meV_per_atom": 0, "magnetic_order": "none"}, "notes_on_the_results": {"notes": ["By Löwdin's projections, O's p orbital along the axis of Vzz holds 1.66 electrons, and the two across it 1.66 each on average. These counts move charge from anions to cations, so they compare only between sites with like neighbours, and to about 0.03 electron. So small an imbalance says little about the gradient.", "Where the asymmetry is near 1, Vzz's sign and axis say little.", "The remaining notes are on the crystal's structure and ground state.", "Only estimates put some other structures of this formula higher, so one may still be lower. They rest on stored DFT results in our DFT code's r²SCAN and VASP's r²SCAN, shifted by a fit to the scale of our DFT code's r²SCAN+rVV10. Only the shift depends on structures that a learned potential relaxed.", "In r²SCAN+rVV10, a gap as narrow as this crystal's is often half the real one, or less."]}, "run_times": {"this_property": ["Our DFT code, r²SCAN+rVV10 single point with electric field gradients (20 atoms, 72 k-points): 11 s on 16 vCPUs (AMD EPYC).", "Our DFT code, r²SCAN+rVV10 single point (20 atoms, 72 k-points): 18 s on 16 vCPUs (AMD EPYC).", "Together these used 7.7 vCPU-minutes."]}}